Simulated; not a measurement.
{"step": "MoO(HCl)(NH2)Cl* → MoO(NH2)Cl* + HCl*", "face": "β-Mo₂N(001)", "about": "Part of a network of reactions for the thermal atomic layer deposition of Mo2N on itself. The slab was cut from the crystal at rev-vdW-DF2's lattice (a = 4.244, c = 7.987 Å), and is 10.3 Å thick, with its lowest 67% of atoms held and Mo and N outermost. In rev-vdW-DF2 it had the lowest surface energy of 12 endings with the film's own formula, of 8 low-index faces that aren't polar, each in its smallest cell. In rev-vdW-DF2's tests of this slab with Cl, CO and an adatom, a finer k-mesh than the energies' moved an energy of adsorption by up to 0.03 eV (1.3%), a wider cell (where the site was the same) by 0.01 eV (0.4%), and more held layers by 0.01 eV (0.6%), where the percentages are of those energies' mean size. In rev-vdW-DF2 3.5% of the bulk crystal's phonon modes are imaginary, down to 125i cm⁻¹, so it may distort, though this slab didn't. By that functional's static energies this ending would take up more N wherever the film is stable, so a lone fragment here binds to a face that would probably be partly covered. Vibrations are taken on a rigid slab, so by the reduced mass the stretch of a bond to one of its N, other than H's, can be a quarter or more too low. The film is taken to be this form of the crystal, though it may grow in another, or be amorphous.", "method": "Plane-wave PAW DFT in our DFT code. rev-vdW-DF2 made the structures and vibrations, from starts that learned potentials proposed, and r²SCAN+rVV10, optB88-vdW and RPBE are single points on those structures. optB88-vdW is close kin to rev-vdW-DF2, so their agreement shows little, and RPBE has no dispersion, so it binds large fragments too weakly. A star marks what is adsorbed. Each fragment is alone in its cell on a clean face, where a film that grows is crowded and rough. Energies are electronic, with no zero-point energy unless they say so. The slab is Mo72N36, with its lowest 72 atoms held, in a cell of 1.08 nm² by 27.5 Å, with a dipole correction. Its k-mesh is 2×2 shifted for structures and 3×3 shifted for energies, which are extrapolated from a Gaussian smearing of 0.2 eV. Each energy had a search for lower electronic states. rev-vdW-DF2's also tested for a magnet, and the other methods have spin only where it found one. Wavenumbers are with the slab held still, so by the reduced mass the stretch of a bond to one of its atoms is too low, by up to about half where that atom is much the lighter. Reactants and products are each at their lowest found, and apart, from runs that aren't among those timed here. Atoms count as bonded within 1.22 times the sum of their covalent radii plus 0.1 Å, and hollows of different stacking aren't told apart.", "search": "The learned potential PET-MAD began 18 scans and 40 guesses with the bonds half made, and refined the lowest, which it also tried at 24 other places. Another learned potential climbed from 32 copies of the lowest tops. DFT tried 3 of the lowest paths, and a lower one may exist. Moves between sites and conformers are taken to be faster than the step. One calculator jumped between all these structures, which is the likely cause of any warning on its trajectory's energy.", "known_errors": ["Against 15 barriers of small molecules on Ru, Rh, Ir and NiAl, derived from measurements (three are those of functionals that match molecular beams, one of them RPBE), the mean absolute error was 0.41 eV (46% of the mean size) in rev-vdW-DF2, 0.50 (55%) in r²SCAN+rVV10, 0.35 (39%) in optB88-vdW and 0.16 (18%) in RPBE. On average rev-vdW-DF2 put the 7 from the gas 0.56 eV (77%) too low, the 5 splittings on the surface 0.29 eV (31%) too low and the 3 recombinations 0.28 eV (22%) too high. In rev-vdW-DF2, 29 differences between them of over 0.2 eV (0.87 on average) were 58% off, and 86% had the right sign. So rev-vdW-DF2 missed our pass mark (0.2 eV and 25%, with differences under 50% off and 85% right in sign). RPBE met it. Trends between faces are barely tested. No measured case had a halogen, a precursor or a large ligand, or was on Mo or a silicide.", "In all 26 whole reactions that were checked against tabulated enthalpies (of metal halides, carbonyls and RuO₄), all four methods put the way from the gaseous precursor to the film too far uphill, by a mean 1.6 to 1.9 eV a molecule (47% to 57% of the mean size). Their spread doesn't show this error, and how it's shared among the steps is unknown.", "A random 162 steps were searched again on PET-MAD alone, about three times as hard and from another seed. In rev-vdW-DF2 its top was over 0.1 eV lower (about 14% of a typical barrier) in 24, and that much higher in 11. Only 10 of the lower ones were converged saddles that lead to the products, and those were at most 0.5 eV lower.", "As a test of the program alone, VASP made r²SCAN+rVV10 single points on the same structures for 1099 steps of smaller fragments without spin. Its barriers differed from our DFT code's by a mean 0.004 eV (0.6% of their mean size), and by at most 0.03."], "outcome": "The top is a saddle that was converged on DFT's forces, with a negative curvature along its mode. DFT relaxations from its two sides gave the structures before and after it. Those could stop at 0.05 eV/Å, so either may be a shelf and no true minimum.", "top_above_the_reactants_eV": {"r²SCAN+rVV10": 0.33, "optB88-vdW": 0.26}, "reaction_energy_eV": {"r²SCAN+rVV10": -0.35, "optB88-vdW": -0.24, "RPBE": -0.08, "signs": "agree"}, "rates": {"about": "By transition-state theory, at kT/h over the highest in free energy of the top and the two sides, with no tunnelling, diffusion or count of equivalent paths. Where two fragments meet, a constant is per site, and is to be multiplied by both coverages. The adsorbate's atoms vibrate harmonically on a rigid slab, with imaginary modes and those under 50 cm⁻¹ raised to that, which understates the entropy of what is loosely bound.", "°C": [200, 300, 400], "forward": {"rev-vdW-DF2_zero_point_change_to_the_top_eV": -0.01, "rev-vdW-DF2_prefactor_over_the_top_at_300_°C_per_s": "3.2e+12", "log10_rate_constant_per_s": {"rev-vdW-DF2": [9.7, 10.2, 10.6], "r²SCAN+rVV10": [9.1, 9.7, 10.1], "optB88-vdW": [9.9, 10.3, 10.7], "RPBE": [9.7, 10.2, 10.5], "range": [0.8, 0.6, 0.6], "range_without_RPBE": [0.8, 0.6, 0.6]}}, "backward": {"rev-vdW-DF2_zero_point_change_to_the_top_eV": 0.0, "rev-vdW-DF2_prefactor_over_the_top_at_300_°C_per_s": "1.4e+12", "log10_rate_constant_per_s": {"rev-vdW-DF2": [6.4, 7.4, 8.1], "r²SCAN+rVV10": [4.9, 6.1, 7.0], "optB88-vdW": [6.8, 7.7, 8.4], "RPBE": [8.3, 9.0, 9.4], "range": [3.4, 2.9, 2.4], "range_without_RPBE": [1.9, 1.6, 1.4]}}}, "in_rev-vdW-DF2": {"apart": {"MoO(HCl)(NH2)Cl*": "Mo to 4 Mo; Cl to 1 Mo; N to 1 Mo; O to 1 Mo", "MoO(NH2)Cl*": "Mo to 4 Mo; Cl to 1 Mo; N to 1 Mo; O to 1 Mo", "HCl*": "Cl to 1 Mo"}, "along_the_path": {"before": {"eV_against_the_top_on_the_structures_mesh": -0.14, "parting_Mo1–Cl2_Å": 2.71, "bonded": "Mo to 4 Mo; Cl to 1 Mo; N to 1 Mo; O to 1 Mo"}, "top": {"eV_against_the_top_on_the_structures_mesh": 0.0, "parting_Mo1–Cl2_Å": 3.69, "bonded": "Mo to 4 Mo; Cl to 1 Mo; N to 1 Mo; O to 1 Mo"}, "after": {"eV_against_the_top_on_the_structures_mesh": -0.31, "parting_Mo1–Cl2_Å": 4.78, "bonded": "Mo to 4 Mo; Cl to 1 Mo (×2); N to 1 Mo; O to 1 Mo"}}, "at_the_top": {"bonds_to_the_slab_Å": {"Mo1–Mo(s)": [2.74, 2.84, 2.84, 3.02], "Cl4–Mo(s)": [2.57], "N5–Mo(s)": [2.16], "O8–Mo(s)": [2.02]}, "own_bonds_Å": {"Cl2–H3": 1.31, "Mo1–Cl4": 2.42, "Mo1–N5": 2.08, "N5–H6": 1.03, "N5–H7": 1.02, "Mo1–O8": 1.8}, "bader_charge_e": -0.88, "bader_charges_e": {"Mo1": 1.14, "Cl2": -0.37, "H3": 0.31, "Cl4": -0.6, "N5": -1.19, "H6": 0.36, "H7": 0.37, "O8": -0.9}, "work_function_eV": {"clean": 4.15, "with_it": 3.91}, "d_band_centre_of_the_bonded_atoms_when_clean_eV": -0.3, "largest_move_of_a_slab_atom_Å": 0.12, "wavenumbers_cm-1": "46i 34 47 86 97 137 152 165 167 258 282 324 389 398 417 528 616 694 717 742 1484 2533 3326 3408", "structure_Å": "Mo1 0.00 0.00 1.74; Cl2 -1.84 -2.92 3.05; H3 -0.54 -2.86 2.86; Cl4 1.41 -1.88 2.34; N5 -1.71 1.17 1.98; H6 -1.55 2.01 2.55; H7 -2.57 0.72 2.29; O8 1.23 1.31 1.76; Mo(s) -1.61 -1.56 -0.28; Mo(s) 1.30 1.34 -0.26; Mo(s) -1.64 1.30 -0.17; Mo(s) 1.27 -1.62 -0.21"}}, "run_times": ["a search for a fragment's poses with the learned potential PET-MAD (116 atoms): 1,495 s on 16 vCPUs (AMD EPYC).", "a search for a step's saddles with the learned potential PET-MAD (116 atoms): 3,276 s on 16 vCPUs (Intel Xeon).", "rev-vdW-DF2 search for a saddle and its ends in our DFT code, with the learned potential PET-MAD choosing the steps, 2 runs (116 atoms): 1,322 to 2,103 s each on 16 vCPUs (Intel Xeon).", "rev-vdW-DF2 relaxation of a slab in our DFT code (108 atoms): 56 s on 16 vCPUs (AMD EPYC).", "rev-vdW-DF2 single point on a slab in our DFT code, with a search for lower electronic states, 3 runs (108 to 116 atoms): 31 to 1,487 s each on 16 vCPUs (AMD EPYC, Intel Xeon).", "r²SCAN+rVV10 single point on a slab in our DFT code, with a search for lower electronic states, 2 runs (108 to 116 atoms): 227 to 268 s each on 16 vCPUs (AMD EPYC).", "optB88-vdW single point on a slab in our DFT code, with a search for lower electronic states, 2 runs (108 to 116 atoms): 66 to 95 s each on 16 vCPUs (AMD EPYC, Intel Xeon).", "RPBE single point on a slab in our DFT code, with a search for lower electronic states, 2 runs (108 to 116 atoms): 122 to 175 s each on 16 vCPUs (Intel Xeon).", "searches for saddles and their ends with a learned potential, and not DFT (116 atoms): 36 s on one shared H100.", "rev-vdW-DF2 force constants of an adsorbate by finite differences in our DFT code, 2 runs (116 atoms): 660 to 1,056 s each on 16 vCPUs (AMD EPYC, Intel Xeon)."]}